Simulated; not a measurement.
{"formula": "UB4", "space_group": "P4/mbm", "property": "an error bar on a formation energy", "method": {"name": "BEEF-vdW's ensemble, starting from the crystal as relaxed in r²SCAN", "program": "VASP 6.6.1", "settings": {"compare": "elements"}, "run_in": "BEEF-vdW", "as_run": ["Energies in BEEF-vdW, by VASP. Each spread is one standard deviation over its ensemble of functionals, with the structures and densities held.", "The crystal was relaxed again in BEEF-vdW, from its ground state's magnetic order, and its volume fell by 1.8%."], "by_quantity": ["formation energy: BEEF-vdW, with its ensemble's spread"], "in_general": "The crystal, its elements and competing phases are relaxed in BEEF-vdW, which has an ensemble of variants (Wellendorff et al., 2012). All variants are GGAs with the same dispersion, so their spread misses shared errors. Of our 124 nonmagnetic compounds, 65% had a measured enthalpy within one spread. BEEF-vdW's formation enthalpies averaged 0.18 eV per atom too shallow for insulators, 0.12 for carbides, nitrides and borides, and about right for intermetallics. VASP gives the energies, their parts, forces and stresses, and ASE makes the ensemble's members from the parts. Our own scripts step the structures to their minima, take differences between phases, and work out the members' spread and shares."}, "notes": ["Energies in BEEF-vdW, by VASP. Each spread is one standard deviation over its ensemble of functionals, with the structures and densities held.", "It wasn't set against any competing phase.", "All the ensemble's functionals are GGAs, so its spread leaves out what a U or exact exchange would do to d or f electrons with moments. Our 124 test compounds had no moments."], "structure": {"cell": {"a": 7.096, "c": 4.013}, "sites": [["U", "4g", 0.1887, 0.6887, 0], ["B", "4e", 0, 0, 0.2004], ["B", "4h", 0.4122, 0.9122, 0.5], ["B", "8j", 0.0377, 0.1774, 0.5]], "relaxed_in": "r²SCAN", "starting_structure": "a measured one from the Crystallography Open Database"}, "values": {"formation_energy_in_BEEF-vdW_in_eV_per_atom": -0.551, "spread_of_the_formation_energy_over_BEEF-vdW's_ensemble_in_eV_per_atom": 0.068}, "notes_on_the_results": {"notes": ["The crystal was relaxed again in BEEF-vdW, from its ground state's magnetic order, and its volume fell by 1.8%.", "Formation energy: −0.551 eV per atom, with a spread of 0.068, from α-U (space group Cmcm) and α-rhombohedral B (space group R-3m)."], "on_the_method": {"uncertainty_of_the_calculation": {"formation energy": "0.07 eV per atom"}}}, "run_times": {"this_calculation": ["VASP, BEEF-vdW single point, 2 runs (20 atoms, spin-polarised): 54 s (24 k-points, light settings) and 3.9 min (224 k-points) on 32 vCPUs (AMD EPYC).", "The learned potential PET-OMat, finite-difference Hessian to precondition DFT's relaxation, 2 runs (20 atoms): 8 to 13 s each on 4 vCPUs (Intel Xeon).", "VASP, BEEF-vdW relaxation, 2 runs (20 atoms, spin-polarised, 3 steps): 5.3 min (90 k-points) and 9.1 min (224 k-points) on 32 vCPUs.", "VASP, BEEF-vdW single point with its error ensemble (20 atoms, 224 k-points, spin-polarised): 3.7 min on 32 vCPUs (AMD EPYC).", "VASP, BEEF-vdW single point with its error ensemble, 2 runs: 36 s (12 atoms, 6×6×6 k-mesh) and 79 s (2 atoms, 2,880 k-points) on 16 vCPUs (AMD EPYC).", "Together these used 13 vCPU-hours."]}}